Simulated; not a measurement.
{"formula": "PbTe", "space_group": "Fm-3m", "property": "sound speeds, the Debye temperature, and rough estimates of the thermal conductivity", "method": {"name": "Christoffel's equation for sound, starting from the crystal as relaxed in SCAN", "program": "VASP 6.6.1", "run_in": "SCAN", "by_quantity": ["Debye temperature, longitudinal speed of sound, transverse speed of sound: SCAN, from the elastic constants"], "in_general": "The elastic constants, from strained cells in the ground state's own method, give the speeds and the Debye temperature. Cahill's model gives the conductivity of a glass, and Slack's formula a rough one for the crystal, with no scattering calculated and the anharmonicity guessed from Poisson's ratio. In our test on 51 measured crystals, with r²SCAN's elastic constants, Slack's was typically off by a factor of 2.6, either way. The ground state's own program gives the stresses. Our own scripts fit the elastic constants to them, and apply the published formulas."}, "values": {"longitudinal_sound_speed_of_a_polycrystal_in_km/s": 3.08, "shear_sound_speed_of_a_polycrystal_in_km/s": 1.8, "Debye_mean_of_the_sound_speeds_in_km/s": 1.91, "highest_sound_speed_in_any_direction_in_km/s": 3.75, "lowest_sound_speed_in_any_direction_in_km/s": 1.38, "acoustic_impedance_of_a_polycrystal_in_MRayl": 25.0, "Debye_temperature_from_the_elastic_constants_in_K": 176, "least_lattice_thermal_conductivity_at_300_K_by_Cahill's_model_in_W/(m_K)": 0.34, "lattice_thermal_conductivity_at_300_K_by_Slack's_formula_in_W/(m_K)": 9.4}, "structure": {"cell": {"a": 6.494}, "sites": [["Pb", "4a", 0, 0, 0], ["Te", "4b", 0.5, 0.5, 0.5]], "relaxed_in": "SCAN", "starting_structure": "a measured one from the Crystallography Open Database"}, "notes_on_the_results": {"notes": ["Sound, from the elastic constants by VASP's SCAN: in a polycrystal 3.08 km/s lengthwise and 1.80 in shear, from a bulk modulus of 42.0 GPa, a shear modulus of 26.4 GPa and a density of 8.12 g/cm³. Its acoustic impedance is 25.0 MRayl.", "The three waves' speeds in km/s are 3.75, 1.38 and 1.38 along a. Over all directions they range from 1.38 to 3.75.", "Debye temperature: 176 K, from a mean speed of 1.91 km/s, which is over the single crystal's directions and weights the slowest waves most.", "Cahill's model gives 0.34 W/(m K) at 300 K for the conductivity that its lattice would have as a glass, which is roughly the least that it could have.", "Slack's formula gives 9.4 W/(m K) at 300 K, for 2 atoms in the primitive cell and a Grüneisen parameter of 1.45, which is only guessed from Poisson's ratio, 0.24. No scattering of phonons was calculated."]}, "run_times": {"this_calculation": ["The learned potential PET-OMat, finite-difference Hessian to precondition DFT's relaxation, 2 runs (2 atoms): 1 s each on 4 vCPUs (AMD EPYC).", "VASP, SCAN relaxation in a fixed cell for the elastic constants, 2 runs (2 atoms, 7×7×7 k-mesh, 1 step): 37 to 41 s each on 4 vCPUs (Intel Xeon).", "Together these used 5.3 vCPU-minutes."]}}